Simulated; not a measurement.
{"material": "amorphous Zn₅₂In₂₅Sn₂₃ oxide", "family": "amorphous oxide semiconductors", "design": {"base": "Zn", "second": "In", "second_percent": 25, "third": "Sn", "third_percent": 23, "fourth": null, "fourth_percent": 0}, "nominal_atomic_percent": {"In": 10.62, "O": 57.54, "Sn": 9.77, "Zn": 22.08}, "method": "One cell of this glass, which learned potentials quenched from the melt and DFT then relaxed. One cell's values scatter about the glass's. Springs kept the hot anions from pairing. So fast a quench leaves more disorder than a real glass has, and the composition may really crystallise or unmix. VASP then calculated the cells in r²SCAN+rVV10 at one k-point, without spin. A cell counts as relaxed if no force is over 0.15 eV/Å. A learned potential proposes how the ions follow a strain or a field, and directions in which it slides are pinned. That can leave one cell's modulus a fifth too high. The moduli are Voigt's averages, an upper bound. Neighbours are counted within 1.32 times the cation's usual distance to its three nearest anions, and their means are over the cations. The mean bond length averages each kind of bond's median. The formation energy is from the elements' crystals and molecules, whose runs had their own cutoff and k-meshes, with no correction. The electrons' responses are plain r²SCAN's. The spectrum is of independent electrons on a finer mesh, with the empty bands raised by HSE06's shift. Tauc's line is fitted where α is 30,000 to 200,000 per cm, and no gap is given where it ends well below the cells' lowest transitions. The index is at 633 nm, from ε∞ in a finite field, with that spectrum's dispersion.", "check_against_measurements": {"summary": "Against measurements on dense films and bulk glasses of oxides and oxynitrides, this method's mean error, and its root-mean-square error in a change, were: density 1% low and 5% (45 cases); Young's modulus 18% low and 21% (29 cases); index 1% high and 3% (34 cases); dielectric constant κ 3% low and 37% (76 cases); Tauc gap 13% low and 23% (31 cases, and 1 with no value). Over amorphous materials of all sorts, they were 1% high and 2% for 50 bond lengths, and 1% high and 13% for 53 coordination numbers. No formation energy or thermal conductivity was compared.", "properties": {"density": {"bar": "met", "least_change_taken_as_resolved": "12%"}, "Young's modulus": {"bar": "missed, with an error in a change of 21% (23% among films), against a bar of 11% and 64% for predicting no change", "least_change_taken_as_resolved": "26%"}, "refractive index": {"bar": "missed, with an error in a change of 4.1% among films, against a bar of 3.5% and 19% for predicting no change", "least_change_taken_as_resolved": "7%"}, "dielectric constant κ": {"bar": "missed, with an error in a change of 37% (45% among films), against a bar of 15% and 90% for predicting no change", "least_change_taken_as_resolved": "57%"}, "mean bond length": {"bar": "missed, with an error in a change of 2.7% among films, against a bar of 2% and 22% for predicting no change", "least_change_taken_as_resolved": "4%"}, "mean coordination number": {"bar": "missed, with an error in a change of 13% (15% among films), against a bar of 10% and 69% for predicting no change", "least_change_taken_as_resolved": "17%"}}}, "atoms_in_the_cell": {"In": 10, "O": 57, "Sn": 10, "Zn": 22}, "density_g_per_cm3": 6.318, "youngs_modulus_gpa": 93.738, "mean_coordination": 5.048, "mean_bond_length_angstrom": 2.061, "formation_energy_ev_per_atom": -1.671, "bulk_modulus_gpa": 89.039, "shear_modulus_gpa": 35.385, "failures": [], "structure_from_the_learned_potential": {"cubic_cell_side_angstrom": 10.758, "positions_angstrom": {"In": [[3.859, 9.532, 0.407], [3.538, 9.499, 6.11], [5.297, 1.7, 0.502], [8.549, 0.948, 8.681], [1.105, 7.271, 1.361], [4.584, 4.932, 5.462], [6.481, 8.512, 4.834], [7.194, 1.61, 3.814], [0.03, 4.22, 6.808], [7.489, 3.551, 6.374]], "O": [[5.338, 0.837, 4.534], [7.58, 8.378, 2.856], [6.381, 2.605, 2.148], [1.034, 6.109, 7.123], [0.447, 0.777, 0.853], [4.745, 5.366, 10.338], [1.838, 8.876, 0.244], [3.598, 0.733, 10.506], [3.779, 3.059, 1.357], [5.703, 10.517, 1.315], [9.102, 2.702, 7.487], [3.018, 10.623, 2.267], [9.043, 10.259, 10.21], [6.37, 3.837, 4.623], [10.72, 10.735, 3.661], [4.482, 8.767, 4.143], [10.05, 8.441, 1.873], [2.139, 6.093, 9.767], [1.279, 2.336, 3.033], [4.368, 5.445, 7.502], [1.834, 7.96, 3.217], [2.384, 5.577, 1.893], [5.545, 2.951, 7.125], [4.432, 7.738, 1.492], [1.148, 0.618, 8.968], [2.782, 8.489, 7.69], [7.185, 5.622, 0.938], [5.592, 9.518, 6.509], [9.849, 10.739, 7.184], [9.241, 2.416, 4.213], [8.104, 9.74, 5.105], [3.415, 3.46, 4.42], [5.001, 5.587, 3.237], [10.339, 4.681, 8.976], [0.578, 4.906, 4.602], [1.289, 3.359, 0.262], [8.438, 0.367, 2.472], [3.786, 0.661, 7.222], [2.053, 10.702, 5.326], [0.837, 2.321, 6.291], [6.448, 2.991, 10.113], [7.123, 4.957, 8.255], [10.572, 8.306, 9.176], [6.595, 0.314, 8.456], [5.09, 8.34, 9.705], [8.943, 5.04, 6.046], [9.42, 3.426, 1.833], [6.369, 6.55, 5.509], [7.482, 1.454, 5.919], [7.556, 8.085, 0.214], [10.223, 6.19, 0.583], [10.327, 8.18, 5.095], [3.493, 3.325, 9.233], [8.673, 5.885, 3.294], [7.898, 8.122, 7.709], [3.081, 6.481, 5.165], [9.14, 2.393, 10.144]], "Sn": [[0.34, 9.956, 10.264], [5.782, 6.939, 0.23], [8.617, 6.949, 1.635], [5.689, 0.905, 6.652], [3.65, 7.067, 3.28], [2.926, 4.49, 0.114], [5.33, 4.089, 8.792], [9.362, 9.274, 3.624], [2.808, 6.582, 7.897], [10.177, 1.591, 2.506]], "Zn": [[9.623, 4.362, 3.903], [7.753, 6.363, 6.916], [10.367, 4.288, 0.358], [9.611, 1.457, 5.882], [7.568, 9.94, 1.153], [1.023, 0.42, 6.987], [4.819, 3.553, 2.979], [7.614, 3.595, 0.961], [4.718, 10.51, 3.116], [8.568, 3.924, 9.047], [6.908, 5.569, 3.839], [1.874, 4.225, 3.35], [8.673, 8.446, 9.419], [0.296, 2.09, 9.966], [2.179, 1.961, 4.883], [1.707, 9.93, 3.507], [0.919, 6.779, 5.117], [3.105, 1.448, 8.803], [2.336, 1.562, 1.451], [6.172, 9.117, 8.325], [0.197, 6.454, 9.141], [9.305, 8.991, 6.558]]}}, "structure_relaxed_by_dft": {"cubic_cell_side_angstrom": 10.719, "positions_angstrom": {"In": [[3.846, 9.492, 0.39], [3.523, 9.443, 6.062], [5.28, 1.685, 0.477], [8.481, 0.969, 8.658], [1.115, 7.241, 1.327], [4.579, 4.917, 5.458], [6.456, 8.465, 4.811], [7.176, 1.6, 3.803], [0.058, 4.203, 6.783], [7.475, 3.539, 6.335]], "O": [[5.309, 0.844, 4.509], [7.538, 8.326, 2.848], [6.376, 2.561, 2.115], [1.044, 6.098, 7.122], [0.431, 0.772, 0.86], [4.733, 5.33, 10.318], [1.836, 8.845, 0.223], [3.581, 0.726, 10.447], [3.778, 3.037, 1.358], [5.691, 10.461, 1.278], [9.065, 2.692, 7.478], [3.01, 10.574, 2.238], [8.968, 10.23, 10.179], [6.381, 3.804, 4.564], [10.68, 10.696, 3.671], [4.461, 8.731, 4.117], [10.016, 8.438, 1.833], [2.13, 6.095, 9.782], [1.293, 2.319, 3.037], [4.353, 5.468, 7.494], [1.81, 7.919, 3.196], [2.374, 5.55, 1.902], [5.5, 2.981, 7.056], [4.409, 7.705, 1.481], [1.129, 0.613, 8.946], [2.743, 8.509, 7.682], [7.166, 5.582, 0.943], [5.564, 9.486, 6.477], [9.801, 10.695, 7.191], [9.21, 2.401, 4.223], [8.061, 9.725, 5.076], [3.423, 3.44, 4.433], [4.985, 5.555, 3.221], [10.33, 4.634, 8.945], [0.594, 4.883, 4.611], [1.29, 3.331, 0.268], [8.413, 0.364, 2.46], [3.741, 0.681, 7.164], [2.035, 10.64, 5.3], [0.855, 2.301, 6.296], [6.422, 2.965, 10.038], [7.097, 4.96, 8.234], [10.522, 8.282, 9.143], [6.528, 0.326, 8.445], [5.04, 8.266, 9.643], [8.932, 5.024, 6.029], [9.398, 3.423, 1.87], [6.339, 6.499, 5.488], [7.45, 1.44, 5.921], [7.52, 8.043, 0.2], [10.182, 6.171, 0.567], [10.274, 8.141, 5.068], [3.468, 3.323, 9.191], [8.674, 5.888, 3.289], [7.849, 8.095, 7.666], [3.073, 6.478, 5.156], [9.081, 2.404, 10.147]], "Sn": [[0.317, 9.923, 10.243], [5.76, 6.903, 0.233], [8.587, 6.929, 1.621], [5.647, 0.909, 6.62], [3.63, 7.031, 3.263], [2.921, 4.468, 0.133], [5.304, 4.087, 8.749], [9.316, 9.244, 3.597], [2.8, 6.603, 7.92], [10.153, 1.586, 2.512]], "Zn": [[9.6, 4.349, 3.897], [7.735, 6.337, 6.886], [10.34, 4.276, 0.394], [9.595, 1.435, 5.872], [7.564, 9.946, 1.083], [1.024, 0.379, 6.968], [4.827, 3.512, 2.978], [7.605, 3.559, 0.943], [4.714, 10.47, 3.084], [8.536, 3.931, 9.02], [6.897, 5.545, 3.787], [1.884, 4.196, 3.357], [8.624, 8.413, 9.368], [0.276, 2.104, 9.904], [2.2, 1.933, 4.886], [1.698, 9.885, 3.474], [0.928, 6.767, 5.098], [3.065, 1.449, 8.757], [2.328, 1.554, 1.432], [6.128, 9.081, 8.293], [0.176, 6.425, 9.105], [9.264, 8.965, 6.531]]}}, "run_times": ["melt and quench on the learned potential PET-MAD-S 1.6 (with VASP's single points, to correct its pressure), 6 runs (99 to 101 atoms): 2,284 to 5,832 s each on 16 vCPUs (AMD EPYC, Intel Xeon).", "r²SCAN+rVV10 relaxation in VASP, 6 runs (99 to 101 atoms): 669 to 1,985 s each on 16 vCPUs (AMD EPYC, Intel Xeon).", "r²SCAN response to a field in VASP, 4 runs (99 to 101 atoms): 2,020 to 4,121 s each on 16 vCPUs (AMD EPYC, Intel Xeon).", "r²SCAN+rVV10 force constants in VASP, 4 runs (99 to 101 atoms): 2,317 to 2,903 s each on 16 vCPUs (AMD EPYC).", "r²SCAN+rVV10 elastic constants in VASP, 6 runs (99 to 101 atoms): 2,827 to 4,650 s each on 16 vCPUs (AMD EPYC, Intel Xeon).", "HSE06 levels in VASP, 4 runs (99 to 101 atoms): 327 to 459 s each on 16 vCPUs (AMD EPYC, Intel Xeon).", "r²SCAN optical spectrum in VASP, 4 runs (99 to 101 atoms): 1,664 to 3,183 s each on 16 vCPUs (AMD EPYC, Intel Xeon)."]}